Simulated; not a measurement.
{"formula": "Lu2O3", "space_group": "Ia-3", "property": "point defect", "of": {"defect": "Lu vacancy", "site": ["Lu", "8a", 0, 0, 0]}, "method": {"name": "r²SCAN supercell at one k-point, searched from several starting structures in PBEsol, corrected for its size, and set against HSE06's band edges", "program": "VASP 6.6.1, with our DFT code for the band edges and the permittivity, and pydefect 0.10.1 for the correction", "known_error": "This sort of defect wasn't checked systematically, but donors' levels deeper than 0.1 eV were 0.4 eV from measured ones on average, and anion vacancies' 0.6 eV; formation energies were 0.5 eV off for Schottky and Frenkel pairs, nearly all in halides, and a like calculation of neutral oxygen vacancies was 0.8 eV off."}, "notes": ["At a charge of −1 or above, the vacancy's holes can bond the anions around it in many ways. So further starting structures brought those anions together, or moved one towards the empty site. The most promising new structures, if any, were also relaxed in r²SCAN, and count where it finds them clearly lower. A still lower one isn't ruled out.", "Only the nearest neighbours are listed, so longer bonds may be left out. An element's sites are numbered in the order in which the structure lists them.", "The remaining notes are on the crystal's structure and ground state.", "The gap in r²SCAN is typically 20 to 30% too narrow, by our tests."], "caution": "Some of these results are doubtful; see the notes after them.", "values": {"stable_charges": null, "transition_levels": null, "formation_energy_with_fermi_level_at_valence_band_top_eV": null, "formation_energy_with_fermi_level_in_mid_gap_eV": null}, "structure": {"cell": {"a": 10.359}, "sites": [["Lu", "8a", 0, 0, 0], ["Lu", "24d", 0.2831, 0, 0.25], ["O", "48e", 0.0975, 0.1417, 0.6299]], "relaxed_in": "r²SCAN", "starting_structure": "a calculated one from the Materials Project"}, "ground_state": {"method": "r²SCAN", "program": "our DFT code", "energy_above_hull_meV_per_atom": 0, "magnetic_order": "none"}, "notes_on_the_results": {"notes": ["Charges from +3 to −3 were calculated, in a supercell of 80 atoms whose images lie 10.4 Å apart. There, at one mean-value k-point, away from Γ, VASP relaxed 88 defect structures with PBEsol, and then, with r²SCAN, the best at each charge that the defect held. A relaxation stops, often at its first step in the second functional, once it is predicted to gain under 4 meV more in the first or 8 meV in the second, and that gain is counted. One that runs out of steps may have up to 50 meV left. The size correction (after Kumagai and Oba) uses a static permittivity of 12.6. Each of two sites of Lu had its own search through the charges. The numbers here are for the site Lu1, on which the defect costs least in PBEsol at a charge of −3.", "The band edges are HSE06's, by our DFT code, 5.4 eV apart. Aligned by the mean electrostatic potential, HSE06's valence-band top lies 0.98 eV below r²SCAN's, and its conduction-band bottom 0.27 eV above r²SCAN's, whose gap is 4.10 eV with the supercell's settings. Unless it is said below, a deep level stays put while those edges move, so its depth changes by that edge's shift.", "The defect's levels aren't settled, since r²SCAN puts Lu's 4f levels so high that they make much of the valence-band top, and would take a hole that belongs elsewhere.", "What follows is what came out all the same, and none of it is settled. As the Fermi level rises through the gap, the defect's charge goes from +3 to 0, then −2, then −3. (+3/0) isn't settled: at a charge of +2, no state was found that holds its electron, but with a calculated band mass of 0.44 free-electron masses that would be bound too tightly for a hydrogen-like model. The charge of 0 may not be stable at all, since the state at a charge of +1 may lie lower. (0/−2) isn't settled: at a charge of −1, a further hole may well be held like the one before it, but this method can't show by how much. The charge of 0 may not be stable at all, since the state at a charge of −1 may lie lower. (−2/−3) lies 2.39 eV above the valence-band top and 2.97 eV below the conduction-band bottom: its hole traps itself on a single O (one with 3 Lu neighbours). That comes from the closed shell's own orbital, counted from the band edge, which avoids the self-interaction that spreads such a carrier. This level moves with that edge, so HSE06's shift is no part of its depth.", "At a charge of −3, its 6 nearest O (at first 2.23 Å away) move about 0.3 Å outwards. At a charge of 0, with one unpaired electron and 69% of the atoms' spin on two O, one O atom nearby moves 1.5 Å towards the site, and then has 1 O at 1.41 Å. At a charge of +3, one O atom nearby moves 1.8 Å, and then has 1 O at 1.39 Å, while 2 other O atoms move 1.0 to 1.2 Å, and 4 atoms have between them formed 2 O–O bonds of 1.36 to 1.39 Å. At a charge of −2 the defect has the trapped hole. 65% of its orbital is on one O. The O's 3 bonds to Lu, of 2.09 to 2.19 Å, lengthen by 0.10 Å.", "Formation energy, not settled: 2.70 eV with the Fermi level in mid-gap (5.62 eV at the valence-band top and −5.33 eV at the conduction-band bottom), under the conditions of growth that favour the defect most, with a chemical potential, counted from the element at 0 K, of −8.00 eV for Lu, in equilibrium with O₂ gas at 1000 K and 1 bar. Under the conditions that favour it least, it costs 8.00 eV more. Where the energy is below zero, the defect would form until it had moved the Fermi level.", "At a charge of −2 the defect can capture an electron from the conduction-band bottom, which frees 2.97 eV. Its luminescence isn't settled, since its levels aren't, so these numbers are only for information. The atoms then move, by 2.6 amu^½ Å in mass-weighted distance, and give 0.62 eV to phonons, so the emission peaks at 2.35 eV. Of that relaxation, 0.02 eV is the correction for the cell's size, mostly for the ions' polarisation beyond it. The motion and its forces are only those within the cell. By the forces that set off that motion, the phonons' mean energy is 49 meV, and so the Huang–Rhys factor is 13. That makes the band 0.41 eV wide at half its height in the cold, and 0.48 eV at 300 K. The two states' parabolas cross 2.2 eV up, which is the classical barrier to capture without light. Any error in HSE06's gap passes into these energies.", "The levels on the other site are only for information, and are from r²SCAN's energies, counted from HSE06's valence-band top. On Lu2 it costs 0.17 eV more in mid-gap, and has (+2/0) at 0.89 eV; (0/−2) at 1.53 eV; (−2/−3) at 1.78 eV, though that isn't settled. On Lu2 the levels aren't settled, since r²SCAN puts Lu's 4f levels so high that they make much of the valence-band top, and would take a hole that belongs elsewhere. So a lower state on another site may have been missed.", "These further numbers aren't settled. States at a charge of +2 and +1 aren't counted, since this method can't put a further, loosely held hole on the same footing as the trapped first one. If they are counted, then by r²SCAN's own states, at +3, +2, +1, 0, −1, −2 and −3, without the trapped one, (+2/+1) lies 0.31 eV inside the valence band, (+3/+1) lies 0.12 eV above the valence-band top, the metastable (+3/+2) lies 0.54 eV above the valence-band top, (+1/0) lies 1.00 eV above the valence-band top, (0/−3) lies 1.29 eV above the valence-band top and the metastable (−1/−2) lies 1.55 eV above the valence-band top. A carrier in a wide orbital is counted from its band edge there, and moves with it from r²SCAN to HSE06. The energy of so spread a hole depends on the cell. At its one k-point, the perfect crystal's highest filled level lies 0.07 eV below the valence-band top.", "The remaining notes are on the crystal's structure and ground state.", "Only estimates put some other structures of this formula higher, so one may still be lower. They rest partly on a stored DFT result in our DFT code's r²SCAN+rVV10, shifted by a fit to the scale of our DFT code's r²SCAN, and partly on a structure that a learned potential relaxed, and DFT didn't."]}, "run_times": {"this_property": ["Our DFT code, r²SCAN single point (40 atoms, 3×3×3 k-mesh): 17 s on 4 vCPUs (AMD EPYC).", "Our DFT code, HSE06 single point with band energies (40 atoms, 3×3×3 k-mesh, bands at 3 k-points): 3.6 min on 32 vCPUs (AMD EPYC).", "Our DFT code, r²SCAN single point with band energies (40 atoms, 32 k-points, bands at 4 k-points): 18 s on 4 vCPUs (AMD EPYC).", "Our DFT code, r²SCAN DFPT Γ-point phonons, permittivity and Born charges with their ground state (40 atoms, 3×3×3 k-mesh, further k-points of its own for the field's response): 3.4 min on 16 vCPUs (AMD EPYC).", "pydefect, finite-size charge corrections, 115 runs: 2 to 8 s each on 4 vCPUs, summing to 5.5 min.", "Its runs, timed or not, include those on the perfect crystal, and any on an element, but not those behind its hull of competing phases."]}}